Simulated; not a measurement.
{"title": "Si₂Cl₆(g) → Si₂Cl₅* + Cl*, at neighbouring atoms of two dimers in one row (bare Si and bare Si) on otherwise H-covered Si(001)-2×1", "sort": "dissociative adsorption", "process": "epitaxy on Si from the vapour, or its doping, pretreatment or contamination", "equation": "Si₂Cl₆(g) → Si₂Cl₅* + Cl*", "surface": "H-covered Si(001)-2×1: rows of dimers, eight to a cell. Each dangling bond bears H, except at the reacting site. The site is neighbouring atoms of two dimers in one row (Si and Si), which are bare. What it costs to uncover a site isn't counted. In the equation, * marks a group on the surface.", "molecules": ["hexachlorodisilane"], "series": [{"series": "dissociative adsorption, as the reaction changes (crystal: Si; face: (001)-2×1; cover of the other sites: H; at neighbouring atoms of two dimers in one row (bare Si and bare Si))", "what_changes": "the reaction", "here": "Si₂Cl₆(g) → Si₂Cl₅* + Cl*"}, {"series": "dissociative adsorption, as the site changes (reaction: Si₂Cl₆(g) → Si₂Cl₅* + Cl*; crystal: Si; face: (001)-2×1; cover of the other sites: H)", "what_changes": "the site", "here": "at neighbouring atoms of two dimers in one row (bare Si and bare Si)"}], "method": {"slab": "The slab has 7 atomic layers, and was built at the bulk's r²SCAN+rVV10 lattice constants. Its lowest two layers are held, as is the underside's ending of H. The top's reconstruction and cover were chosen, and weren't tested against others. For this record DFT relaxed all but the 64 held atoms of the slab's 158 (Si₁₁₂H₄₆), in a periodic cell of 15.37 by 15.37 Å at 90° (2.36 nm²) that is 30 Å high.", "dft": "Plane-wave PAW DFT in our DFT code, with a cutoff of 510 eV (around which the plane waves fade out), the single k-point (0.25, 0.25), Gaussian smearing of 0.02 eV and a dipole correction. Each gas is one molecule in a box, at the same cutoff. Structures were converged on r²SCAN+rVV10's own forces, to 0.03 eV/Å unless a doubt says otherwise, by our optimiser, in which a learned potential only chooses the next point. Each energy is then a single point with a search for lower electronic states, magnetic ones included. The values in HSE06-D3(BJ), rev-vdW-DF2 and RPBE are such single points on r²SCAN+rVV10's structures, and not those methods' own minima or saddles. RPBE has no dispersion term, so can put a state that dispersion binds, as it does a large adsorbed molecule, far too high.", "search": "Paths were searched with the potential PET-MAD (PET-MAD-S 1.6, learned from r²SCAN without spin), with D3(BJ) added. From 2 choices of reacting atoms it relaxed 118 poses with the bonds half made, tried to climb from 11 of them to saddles, and drove the bonds from 10 other starts, and found 10 paths, repeats included. 2 of the lowest paths were then tried in DFT. The record gives one that runs downhill from the gas if there is one, and otherwise the lowest, preferring those without side reactions. Each saddle has a negative curvature in DFT, and was followed down on both sides. A lower path, or another reaction altogether, may exist. Any barrier between the gas and the path's start wasn't searched for in DFT.", "zero_point_terms": "They are harmonic, from the vibrations of 17 atoms at and around the reacting bonds, with all the others held. Each is for r²SCAN+rVV10's own states, and needn't suit a method whose value is between others."}, "known_errors": ["This sort of step missed our check against measurements. Against 3 measured activation energies of hydrides' and HCl's sticking on Si(001) and Ge(001), with zero-point terms added and the lowest of our mechanisms for each, r²SCAN+rVV10 was off by 0.33 eV on average (98% of their mean size), and too low in each. On the same structures the error was 0.26 eV (77%) in HSE06-D3(BJ), 0.21 eV (62%) in rev-vdW-DF2, 0.19 eV (57%) in RPBE. An apparent activation energy of sticking is only a rough measure of the saddle's energy from the gas.", "In 94 random steps of this kind, a second search with two to four times the tries found a path more than 0.1 eV lower, or one with no barrier, in 6, where barriers averaged 1.0 eV. Six slower ones hadn't ended, and neither search can find a mechanism that wasn't among its routes.", "On our structures, mostly of non-metals, VASP's single points repeated 133 of r²SCAN+rVV10's barriers to 0.008 eV on average (1% of their mean size), and 159 reaction energies to 0.012 eV (1%). A finer k-mesh moved such values by under 0.01 eV on average (under 1%), and by 0.17 eV at most.", "Energies are electronic ones, extrapolated to no smearing, with no zero-point, thermal or entropy terms and no spin–orbit coupling. They hold for this slab and coverage, and the slab's size wasn't varied for this case."], "reacting_bonds": {"site_and_mechanism": "Si₂Cl₅ goes to a surface Si atom and Cl to the other", "bonds_to_form": ["Si160–Si11", "Cl161–Si15"], "bonds_to_break": ["Si160–Cl161"]}, "outcome": "One saddle was found on the path.", "values": [{"quantity": "barrier", "definition": "The energy of the saddle less that of the path's start.", "eV": {"r²SCAN+rVV10": 0.28, "HSE06-D3(BJ)": 0.21, "rev-vdW-DF2": 0.02, "RPBE": 0.33}, "agreement": "The slab's 3 methods with dispersion span 0.26 eV, or 93% of r²SCAN+rVV10's value.", "zero_point_term_to_add_eV": {"r²SCAN+rVV10": -0.01}}, {"quantity": "saddle's energy from the gas", "definition": "The energy of the saddle less that of the reactants apart. It's negative where the saddle lies below the gas's level.", "eV": {"r²SCAN+rVV10": -0.26, "HSE06-D3(BJ)": -0.6, "rev-vdW-DF2": -0.53, "RPBE": 0.9}, "agreement": "The slab's 3 methods with dispersion agree on the sign, and span 0.34 eV, or 131% of r²SCAN+rVV10's value. RPBE, without dispersion, has the opposite sign to r²SCAN+rVV10.", "zero_point_term_to_add_eV": {"r²SCAN+rVV10": 0.0}}, {"quantity": "reverse barrier", "definition": "The energy of the saddle less that of the path's end.", "eV": {"r²SCAN+rVV10": 2.48, "HSE06-D3(BJ)": 2.5, "rev-vdW-DF2": 2.25, "RPBE": 2.45}, "agreement": "The slab's 3 methods with dispersion span 0.25 eV, or 10% of r²SCAN+rVV10's value.", "zero_point_term_to_add_eV": {"r²SCAN+rVV10": -0.03}}, {"quantity": "largest rise", "definition": "Each method's own largest rise from one state to a later one, between the reactants and the products, among the states that it calculated. In r²SCAN+rVV10 it's from the path's start to the saddle.", "eV": {"r²SCAN+rVV10": 0.28, "HSE06-D3(BJ)": 0.21, "rev-vdW-DF2": 0.02, "RPBE": 0.9}, "agreement": "The slab's 3 methods with dispersion span 0.26 eV, or 93% of r²SCAN+rVV10's value.", "zero_point_term_to_add_eV": {"r²SCAN+rVV10": -0.01}}, {"quantity": "adsorption energy", "definition": "The energy of the path's start less that of the reactants apart. It's negative where the gas binds, before it reacts. Only places near the reacting sites were searched.", "eV": {"r²SCAN+rVV10": -0.54, "HSE06-D3(BJ)": -0.81, "rev-vdW-DF2": -0.55, "RPBE": 0.57}, "agreement": "The slab's 3 methods with dispersion agree on the sign, and span 0.27 eV, or 50% of r²SCAN+rVV10's value. RPBE, without dispersion, has the opposite sign to r²SCAN+rVV10.", "zero_point_term_to_add_eV": {"r²SCAN+rVV10": 0.02}}, {"quantity": "reaction energy", "definition": "The energy of the path's end less that of the reactants apart. It's negative where the step releases energy. The product is the minimum in which this path ends, and may not be the lowest.", "eV": {"r²SCAN+rVV10": -2.74, "HSE06-D3(BJ)": -3.1, "rev-vdW-DF2": -2.78, "RPBE": -1.55}, "agreement": "The slab's 3 methods with dispersion agree on the sign, and span 0.36 eV, or 13% of r²SCAN+rVV10's value. RPBE, without dispersion, has the same sign as r²SCAN+rVV10.", "zero_point_term_to_add_eV": {"r²SCAN+rVV10": 0.03}}], "rate_constants": {"about": "log₁₀ of rates in s⁻¹ over one saddle at one site, by harmonic transition-state theory. Each takes its method's energies, and r²SCAN+rVV10's quantum vibrations of the atoms that the zero-point terms cover, with those under 50 cm⁻¹ raised to that. The spread is that of the methods with dispersion. It isn't the whole error, since tunnelling, other paths, anharmonic motion and the other atoms' entropy are left out. None is given where a barrier is too low for the theory, or from a molecule that the method binds by under 3kT. They haven't been checked against measurements, and aren't rates of growth or etching.", "tables": [{"of": "From the gas over the saddle. It's for a free site and an ideal gas at 1 Torr, and holds while adsorbed molecules mostly desorb again. None is given where they would mostly fill the site.", "rates": [{"celsius": 400, "log10_per_second": {"r²SCAN+rVV10": 1.3, "HSE06-D3(BJ)": 3.8, "rev-vdW-DF2": 3.3, "RPBE": -7.4}, "spread_in_decades": 2.5}, {"celsius": 600, "log10_per_second": {"r²SCAN+rVV10": 1.1, "HSE06-D3(BJ)": 3.0, "rev-vdW-DF2": 2.6, "RPBE": -5.7}, "spread_in_decades": 1.9}, {"celsius": 800, "log10_per_second": {"r²SCAN+rVV10": 1.0, "HSE06-D3(BJ)": 2.5, "rev-vdW-DF2": 2.2, "RPBE": -4.5}, "spread_in_decades": 1.5}, {"celsius": 1000, "log10_per_second": {"r²SCAN+rVV10": 0.9, "HSE06-D3(BJ)": 2.3, "rev-vdW-DF2": 2.0, "RPBE": -3.7}, "spread_in_decades": 1.4}]}, {"of": "From the path's start over the saddle. The molecule can desorb instead, so this doesn't rank gases by how readily they react.", "rates": [{"celsius": 400, "log10_per_second": {"r²SCAN+rVV10": 10.0, "HSE06-D3(BJ)": 10.6, "rev-vdW-DF2": null, "RPBE": null}}, {"celsius": 600, "log10_per_second": {"r²SCAN+rVV10": 10.5, "HSE06-D3(BJ)": 10.9, "rev-vdW-DF2": null, "RPBE": null}}, {"celsius": 800, "log10_per_second": {"r²SCAN+rVV10": 10.8, "HSE06-D3(BJ)": 11.1, "rev-vdW-DF2": null, "RPBE": null}}, {"celsius": 1000, "log10_per_second": {"r²SCAN+rVV10": 11.0, "HSE06-D3(BJ)": 11.3, "rev-vdW-DF2": null, "RPBE": null}}]}, {"of": "Backwards from the path's end over the saddle.", "rates": [{"celsius": 400, "log10_per_second": {"r²SCAN+rVV10": -6.0, "HSE06-D3(BJ)": -6.2, "rev-vdW-DF2": -4.3, "RPBE": -5.8}, "spread_in_decades": 1.9}, {"celsius": 600, "log10_per_second": {"r²SCAN+rVV10": -1.8, "HSE06-D3(BJ)": -1.9, "rev-vdW-DF2": -0.4, "RPBE": -1.6}, "spread_in_decades": 1.5}, {"celsius": 800, "log10_per_second": {"r²SCAN+rVV10": 0.9, "HSE06-D3(BJ)": 0.8, "rev-vdW-DF2": 2.0, "RPBE": 1.0}, "spread_in_decades": 1.2}, {"celsius": 1000, "log10_per_second": {"r²SCAN+rVV10": 2.7, "HSE06-D3(BJ)": 2.6, "rev-vdW-DF2": 3.6, "RPBE": 2.8}, "spread_in_decades": 1.0}]}]}, "states": {"about": "All of these are r²SCAN+rVV10's, unless a key names another method. An atom's number is its place in the cell, and a bonded neighbour is any atom within about 1.3 times the sum of the covalent radii, which at a saddle can be a mere contact. Energies count from the surface before the step, with any arriving gas far away. An imaginary wavenumber is from DFT's curvature along a direction that the optimiser's model gave, so its size is a lower limit. Stiff vibrations are the harmonic ones above 1300 cm⁻¹, of the atoms around the reacting bonds alone. Bader's charges are left out where their basins were doubtful, and on a slab with covalent bonds between like atoms, where their signs can mislead. Löwdin's are on another scale, and are too positive by the electrons that their orbitals miss, as their mean shows. Atoms' moments are Hirshfeld's. A slab's gap and edges are those of the whole thin slab at its k-points, surface states and underside included, so they aren't the material's own. Those points omit Γ, so they can overstate even the slab's gap, and serve only to compare states. Where a molecule has no bound empty level, its LUMO is a state of its box. The dipole is the whole cell's, and is positive where its positive end is on top.", "in_order": [{"state": "the surface before the step", "is": "a minimum", "stiff_vibrations_per_cm": [2157, 2160], "bonded_neighbours_Å": {"Si11": "Si27 2.34, Si23 2.34, Si12 2.40", "Si15": "Si31 2.34, Si27 2.34, Si16 2.40"}, "loewdin_charges_e": {"Si11": 0.03, "Si15": 0.02, "mean of all atoms": 0.04}, "moments_muB": {"cell": 0.0, "Si15": -0.57, "Si11": 0.57}, "gap_eV": {"r²SCAN+rVV10": 1.24, "HSE06-D3(BJ)": 1.55}, "band_edges_from_the_vacuum_eV": {"r²SCAN+rVV10": {"highest_filled": -5.13, "lowest_empty": -3.89}, "HSE06-D3(BJ)": {"highest_filled": -5.3, "lowest_empty": -3.74}}, "dipole_e_Å": 0.19}, {"state": "the arriving gas", "is": "a molecule of Si₂Cl₆", "lengths_Å": {"Si160–Cl161": 2.03}, "bonded_neighbours_Å": {"Si160": "Cl161 2.03, Cl162 2.03, Cl163 2.03, Si159 2.33", "Cl161": "Si160 2.03"}, "loewdin_charges_e": {"Si160": 0.91, "Cl161": -0.2, "mean of all atoms": 0.08}, "homo_lumo_gap_eV": {"r²SCAN+rVV10": 6.07, "HSE06-D3(BJ)": 6.81}}, {"state": "the path's start", "is": "a minimum", "energy_eV": -0.54, "lengths_Å": {"Si160–Si11": 3.97, "Cl161–Si15": 3.99, "Si160–Cl161": 2.04}, "stiff_vibrations_per_cm": [2156, 2178], "bonded_neighbours_Å": {"Si11": "Si27 2.34, Si23 2.34, Si12 2.40", "Si15": "Si27 2.34, Si31 2.34, Si16 2.40", "Si160": "Cl163 2.04, Cl161 2.04, Cl162 2.04, Si159 2.35", "Cl161": "Si160 2.04"}, "loewdin_charges_e": {"Si11": 0.0, "Si15": 0.02, "Si160": 0.88, "Cl161": -0.19, "mean of all atoms": 0.04}, "moments_muB": {"cell": 0.0, "Si15": -0.55, "Si11": 0.5}, "gap_eV": {"r²SCAN+rVV10": 1.19, "HSE06-D3(BJ)": 1.5}, "dipole_e_Å": 0.2}, {"state": "the saddle", "is": "a saddle", "energy_eV": -0.26, "lengths_Å": {"Si160–Si11": 2.62, "Cl161–Si15": 3.29, "Si160–Cl161": 2.16}, "angles_deg": {"Cl161–Si160–Si11": 89, "Si160–Cl161–Si15": 119}, "imaginary_wavenumber_per_cm": 52, "stiff_vibrations_per_cm": [2184, 2200], "bonded_neighbours_Å": {"Si11": "Si27 2.37, Si23 2.39, Si12 2.44, Si160 2.62", "Si15": "Si27 2.29, Si31 2.31, Si16 2.40", "Si160": "Cl162 2.13, Cl163 2.15, Cl161 2.16, Si159 2.34, Si11 2.62", "Cl161": "Si160 2.16"}, "loewdin_charges_e": {"Si11": -0.05, "Si15": 0.28, "Si160": 0.72, "Cl161": -0.26, "mean of all atoms": 0.04}, "gap_eV": {"r²SCAN+rVV10": 1.03, "HSE06-D3(BJ)": 1.45}, "dipole_e_Å": -0.6}, {"state": "the path's end", "is": "a minimum", "energy_eV": -2.74, "lengths_Å": {"Si160–Si11": 2.35, "Cl161–Si15": 2.08, "Si160–Cl161": 4.36}, "stiff_vibrations_per_cm": [2164, 2181], "bonded_neighbours_Å": {"Si11": "Si160 2.35, Si23 2.36, Si27 2.36, Si12 2.42", "Si15": "Cl161 2.08, Si31 2.35, Si27 2.37, Si16 2.40", "Si160": "Cl163 2.05, Cl162 2.07, Si159 2.33, Si11 2.35", "Cl161": "Si15 2.08"}, "loewdin_charges_e": {"Si11": -0.02, "Si15": 0.37, "Si160": 0.62, "Cl161": -0.24, "mean of all atoms": 0.04}, "gap_eV": {"r²SCAN+rVV10": 1.95, "HSE06-D3(BJ)": 2.41}, "dipole_e_Å": -0.1}]}, "structures": {"about": "Positions in Å of the reacting groups and the atoms that hold them, with the vacuum along +z. The slab is periodic in its plane, so two bonded atoms may be printed a cell apart. The minima and saddles are r²SCAN+rVV10's.", "the path's start": "Si11 8.46 7.68 14.93; Si12 10.86 7.68 14.97; Si15 8.43 11.54 14.93; Si16 10.83 11.54 14.98; Si23 7.80 5.76 13.77; Si27 7.77 9.61 13.79; Si31 7.79 13.46 13.76; Si159 8.60 7.80 18.91; Si160 6.33 7.78 18.28; Cl161 5.90 9.44 17.19; Cl162 5.91 6.08 17.23; Cl163 5.16 7.80 19.95; Cl164 9.52 9.45 18.15; Cl165 8.72 7.89 20.94; Cl166 9.52 6.10 18.29", "the saddle": "Si11 8.37 7.71 15.17; Si12 10.81 7.69 15.00; Si15 8.52 11.48 14.56; Si16 10.88 11.51 14.95; Si23 7.82 5.82 13.84; Si27 7.79 9.48 13.70; Si31 7.74 13.50 13.76; Si159 8.82 7.69 18.68; Si160 6.92 7.98 17.33; Cl161 6.53 10.02 16.75; Cl162 5.98 6.20 16.66; Cl163 5.52 8.18 18.95; Cl164 10.06 9.29 18.34; Cl165 8.57 7.53 20.69; Cl166 9.77 5.96 18.07", "the path's end": "Si11 8.39 7.67 14.97; Si12 10.81 7.68 15.00; Si15 8.45 11.59 14.97; Si16 10.85 11.54 14.97; Si23 7.80 5.74 13.76; Si27 7.77 9.63 13.81; Si31 7.81 13.48 13.73; Si159 8.67 7.47 18.85; Si160 7.23 7.57 17.02; Cl161 7.85 11.89 16.94; Cl162 6.06 5.87 17.11; Cl163 5.95 9.16 17.25; Cl164 9.86 9.13 18.84; Cl165 7.70 7.34 20.64; Cl166 9.83 5.81 18.59"}, "run_times": ["relaxations with the learned potential PET-MAD and D3(BJ) (158 atoms): 51 s on 8 vCPUs (AMD EPYC).", "r²SCAN+rVV10 relaxation in our DFT code, with the learned potential PET-MAD choosing the steps, 8 runs (158 to 166 atoms): 43 to 824 s each on 16 vCPUs (AMD EPYC, Intel Xeon).", "r²SCAN+rVV10 single point in our DFT code, with a search for lower electronic states, 11 runs (158 to 166 atoms): 142 to 538 s each on 16 vCPUs (AMD EPYC, Intel Xeon, Intel Xeon 6975P-C).", "search for the step's paths with the learned potential PET-MAD and D3(BJ) (166 atoms): 3,181 s on 16 vCPUs (AMD EPYC).", "r²SCAN+rVV10 relaxation of a molecule in our DFT code, with the learned potential PET-MAD choosing the steps (8 atoms): 15 s on 8 vCPUs (AMD EPYC).", "r²SCAN+rVV10 single point of a molecule in our DFT code, with a search for lower electronic states (8 atoms): 18 s on 8 vCPUs (AMD EPYC).", "r²SCAN+rVV10 search for saddles and their ends in our DFT code, with the learned potential PET-MAD choosing the steps (166 atoms): 6,186 s on 16 vCPUs (AMD EPYC).", "rev-vdW-DF2 single point of a molecule in our DFT code, with a search for lower electronic states (8 atoms): 18 s on 8 vCPUs (AMD EPYC).", "RPBE single point of a molecule in our DFT code, with a search for lower electronic states (8 atoms): 8 s on 8 vCPUs (AMD EPYC).", "HSE06-D3(BJ) single point of a molecule in our DFT code, with a search for lower electronic states (8 atoms): 22 s on 8 vCPUs (AMD EPYC).", "rev-vdW-DF2 single point in our DFT code, with a search for lower electronic states (158 atoms): 124 s on 16 vCPUs (AMD EPYC).", "RPBE single point in our DFT code, with a search for lower electronic states (158 atoms): 273 s on 16 vCPUs (AMD EPYC).", "HSE06-D3(BJ) single point in our DFT code, with a search for lower electronic states (158 atoms): 21 s on one H100.", "rev-vdW-DF2 single points on 3 structures in our DFT code, with a search for lower electronic states (166 atoms): 561 s on 16 vCPUs (Intel Xeon).", "RPBE single points on 3 structures in our DFT code, with a search for lower electronic states (166 atoms): 226 s on 16 vCPUs (AMD EPYC).", "HSE06-D3(BJ) single points on 3 structures in our DFT code, with a search for lower electronic states (166 atoms): 69 s on one H100.", "r²SCAN+rVV10 force constants by finite differences in our DFT code, 4 runs (158 to 166 atoms): 1,508 to 14,389 s each on 16 vCPUs (AMD EPYC, Intel Xeon).", "r²SCAN+rVV10 force constants by finite differences in our DFT code (8 atoms): 120 s on 8 vCPUs (AMD EPYC)."]}